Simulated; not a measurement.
{"formula": "Ni2MnAl", "space_group": "Fm-3m", "property": "surface energy and work function", "of": {"face": "(1 1 0)", "termination": "Ni2MnAl, with Ni2MnAl at 2.04 Å beneath it as cut"}, "method": {"name": "r²SCAN on a slab", "program": "dft", "known_error": "In our r²SCAN tests on four faces of Fe and Ni, work functions were 0.25 to 1.0 eV too low, and Fe's mean surface energy matched measurement; other magnets' are untested."}, "notes": ["The slab was started in the crystal's magnetic order, and no other was tried at the face.", "The surface stress is rough: in our test on one face of a metal, it went from 0.8 to 1.9 N/m with the mesh and the thickness.", "The moments are sizes, for each element's outermost atoms, however deep those lie. Each is within a sphere whose radius is about 0.4 of its atom's shortest bond, so a change in that bond at the face changes the value by that alone.", "The cut breaks 17.0 Mn–Al (2.88 Å), 17.0 Ni–Al (2.50 Å), 17.0 Ni–Mn (2.50 Å) and 17.0 Ni–Ni (2.88 Å) bonds per nm², for the two new faces together.", "The slab is bare and stoichiometric. A learned potential (PET-OMat) chose its cut and starting positions, from which r²SCAN relaxed it. A reconstruction may have been missed, and no other thickness was tried.", "The remaining notes are on the crystal's structure and ground state.", "r²SCAN can give a metal moments that are too large, or that the real one lacks, and can choose the wrong order."], "values": {"surface_energy_J_per_m2": 1.89, "work_function_eV": 4.71, "tensile_surface_stress_averaged_over_directions_N_per_m": 2.7, "outer_atoms_move_out_from_slab_middle_A": {"Ni": -0.13, "Al": 0.05, "Mn": 0.1}, "moment_within_spheres_of_topmost_atoms_μB": {"Ni": 0.48, "Mn": 3.95}, "their_moment_within_spheres_in_the_crystal_μB": {"Ni": 0.61, "Mn": 3.63}}, "structure": {"cell": {"a": 5.766}, "sites": [["Ni", "8c", 0.25, 0.25, 0.25], ["Mn", "4a", 0, 0, 0], ["Al", "4b", 0.5, 0.5, 0.5]], "relaxed_in": "r²SCAN", "starting_structure": "a calculated one from the Materials Project", "slab": {"atoms": 20, "thickness_A": 10.2, "surface_cell": {"a": 4.08, "b": 5.77, "gamma": 90.0}}}, "ground_state": {"method": "r²SCAN", "program": "dft", "energy_above_hull_meV_per_atom": 0, "magnetic_order": "ferromagnetic"}, "run_times": {"this_property": ["The learned potential PET-OMat, first guess at the structure, which DFT may not use (4 atoms): 10 s on 4 vCPUs (AMD EPYC).", "The learned potential PET-OMat, screening and relaxations of candidate slabs, 3 runs (at most 96 atoms): from 20 s (1 face) to 52 s (7 faces) on 16 vCPUs (Intel Xeon), summing to 94 s.", "r²SCAN relaxation in a fixed cell, 5 runs (spin-polarised, cell with vacuum): from 17 s (16 atoms, 81 k-points, 4 steps) to 2.1 min (32 atoms, 54 k-points, 5 steps) on 16 vCPUs (AMD EPYC), summing to 4.3 min.", "r²SCAN single point, 6 runs (spin-polarised): from 24 s (16 atoms, 196 k-points, cell with vacuum) to 3.2 min (32 atoms, 112 k-points, cell with vacuum) on 16 vCPUs (AMD EPYC), summing to 7.7 min.", "r²SCAN single point, 3 runs (4 atoms, spin-polarised): from 54 s (3,920 k-points) to 1.8 min (4,480 k-points) on 4 vCPUs (AMD EPYC), summing to 3.7 min.", "Together these used 3.9 vCPU-hours.", "These runs were for 5 cuts of its faces together."]}}